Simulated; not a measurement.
{"fragment": "Mo(CH3C(CH2)(CH3)N)((CH3)3CN)", "formula": "MoC8H17N2", "face": "Mo(110)", "about": "Part of a network of reactions for the thermal atomic layer deposition of Mo on itself. The slab was cut from the crystal at rev-vdW-DF2's lattice (a = 3.149 Å), and is 6.7 Å thick, with its lowest 50% of atoms held. In rev-vdW-DF2's tests of this slab with Cl, CO and an adatom, a finer k-mesh than the energies' moved an energy of adsorption by up to 0.03 eV (1.5%), a wider cell (where the site was the same) by 0.02 eV (0.8%), and more held layers by 0.02 eV (0.9%), where the percentages are of those energies' mean size. ", "method": "Plane-wave PAW DFT. rev-vdW-DF2 made the structures and vibrations, from starts that learned potentials proposed, and r²SCAN+rVV10, optB88-vdW and RPBE are single points on those structures. optB88-vdW is close kin to rev-vdW-DF2, so their agreement shows little, and RPBE has no dispersion, so it binds large fragments too weakly. A star marks what is adsorbed. Each fragment is alone in its cell on a clean face, where a film that grows is crowded and rough. Energies are electronic, with no zero-point energy unless they say so. The slab is Mo100, with its lowest 50 atoms held, in a cell of 1.75 nm² by 25 Å, with a dipole correction. Its k-mesh is 2×2 shifted for structures and 3×3 for energies, which are extrapolated from a Gaussian smearing of 0.2 eV. Each energy had a search for lower electronic states. rev-vdW-DF2's also tested for a magnet, and the other methods have spin only where it found one. Free molecules and solids were relaxed in rev-vdW-DF2 too, in cells and meshes of their own, and each method has one cutoff for them and the slab. Atoms count as bonded within 1.22 times the sum of their covalent radii plus 0.1 Å, and hollows of different stacking aren't told apart. Wavenumbers are with the slab held still, so by the reduced mass the stretch of a bond to one of its atoms is too low, by up to about half where that atom is much the lighter.", "search": "The learned potential PET-MAD relaxed 64 starts, which were made by docking it at random sites. It then tried 32 changes to the lowest. Another learned potential relaxed 96 more starts. DFT relaxed 4 of the proposed structures.", "known_errors": ["Against 9 binding energies of H, O and small molecules on Ru, Rh and Ir, derived from measurements, the mean absolute error was 0.33 eV (29% of the mean size) in rev-vdW-DF2, 0.49 (43%) in r²SCAN+rVV10, 0.33 (29%) in optB88-vdW and 0.29 (25%) in RPBE. In rev-vdW-DF2, all of them were too strong. RPBE's error is mostly that of NH₃ and two alkanes, which it binds too weakly or not at all. In rev-vdW-DF2, 7 differences between them of over 0.2 eV (0.61 on average) were 25% off, and 100% had the right sign. So rev-vdW-DF2 missed our pass mark (0.2 eV and 25%, with differences under 50% off and 85% right in sign). Trends between faces are barely tested. No measured case had a halogen, a precursor or a large ligand, or was on Mo or a compound.", "In all 26 whole reactions that were checked against tabulated enthalpies (of metal halides, carbonyls and RuO₄), all four methods put the way from the gaseous precursor to the film too far uphill, by a mean 1.6 to 1.9 eV a molecule (47% to 57% of the mean size). Their spread doesn't show this error, and how it's shared among the steps is unknown.", "A random 75 early fragments were searched again, about three times as hard and from another seed. In rev-vdW-DF2 that found a state over 0.1 eV lower (3% of a mean formation energy) in 6 of them, by at most 0.8 eV. The larger ones among them had had about 50 to 65 starts on PET-MAD, where later ones have 112."], "first_starts_that_became_something_else_on_PET-MAD": {"Mo(cyclo[C(CH3)2CH2N])((CH3)3CN)*": 6, "Mo(CH3C(CH)(CH3)N)((CH3)3CN)* + H*": 1}, "formation_energy_eV": {"reaction": "Mo(solid) + 8 CH4(g) + 2 NH3(g) → Mo(CH3C(CH2)(CH3)N)((CH3)3CN)* + 10.5 H2(g)", "rev-vdW-DF2": 2.89, "r²SCAN+rVV10": 3.38, "optB88-vdW": 2.78, "RPBE": 6.93, "range": "4.15 eV, 104% of their mean size (0.60 eV without RPBE)", "signs": "agree"}, "in_rev-vdW-DF2": {"bonded": "Mo to 4 Mo; C to 2 Mo; H to 1 Mo; N to 3 Mo (×2)", "bonds_to_the_slab_Å": {"Mo1–Mo(s)": [2.4, 2.52, 2.88, 2.92], "C2–Mo(s)": [2.29, 2.43], "H4–Mo(s)": [2.08], "N14–Mo(s)": [2.12, 2.16, 2.32], "N28–Mo(s)": [2.07, 2.13, 2.14]}, "own_bonds_Å": {"C2–H4": 1.14, "C2–C5": 1.55, "C5–C6": 1.53, "C5–C10": 1.53, "Mo1–N14": 2.09, "C5–N14": 1.51, "C15–C19": 1.54, "C19–C20": 1.53, "Mo1–C24": 2.51, "C19–C24": 1.54, "Mo1–H25": 2.15, "Mo1–H26": 2.12, "C19–N28": 1.48}, "bader_charge_e": -1.99, "bader_charges_e": {"Mo1": 0.37, "C2": -0.41, "C5": 0.32, "C6": 0.0, "C10": 0.01, "N14": -1.24, "C15": 0.0, "C19": 0.36, "C20": 0.01, "C24": -0.09, "N28": -1.21}, "work_function_eV": {"clean": 4.84, "with_it": 3.85}, "d_band_centre_of_the_bonded_atoms_when_clean_eV": -0.2, "largest_move_of_a_slab_atom_Å": 0.17, "wavenumbers_cm-1": "66 85 89 100 128 140 153 175 206 212 218 220 236 243 259 265 282 304 329 374 378 395 419 461 487 505 523 525 549 554 604 758 769 835 870 897 905 916 921 961 965 979 999 1045 1075 1137 1144 1160 1181 1192 1225 1257 1334 1337 1353 1357 1358 1383 1406 1414 1414 1421 1425 1432 1433 1436 1512 2532 2582 2734 2859 2912 2914 2917 2921 2961 2977 2978 2984 2992 2996 3001 3001 3006", "poses_and_their_eV_above_it_on_the_structures_mesh": [["Mo to 4 Mo; C to 2 Mo; H to 1 Mo; N to 3 Mo (×2)", 0.0], ["Mo to 4 Mo; C to 2 Mo; H to 1 Mo; N to 3 Mo (×2)", 0.12], ["Mo to 4 Mo; C to 2 Mo; H to 1 Mo; N to 3 Mo (×2)", 0.29], ["Mo to 4 Mo; N to 3 Mo; N to 2 Mo", 0.53]], "structure_Å": "Mo1 0.00 0.00 1.92; C2 4.38 0.24 1.98; H3 5.16 0.80 2.52; H4 4.70 -0.84 2.10; C5 2.98 0.38 2.64; C6 2.67 -0.78 3.60; H7 2.75 -1.74 3.08; H8 1.64 -0.69 4.01; H9 3.37 -0.77 4.45; C10 2.85 1.72 3.39; H11 3.52 1.73 4.26; H12 1.82 1.87 3.73; H13 3.12 2.57 2.74; N14 2.02 0.32 1.48; C15 -4.42 -0.64 3.35; H16 -5.42 -0.41 2.96; H17 -4.13 -1.64 2.99; H18 -4.47 -0.66 4.45; C19 -3.42 0.43 2.89; C20 -3.82 1.80 3.45; H21 -3.11 2.58 3.12; H22 -3.83 1.78 4.55; H23 -4.82 2.08 3.10; C24 -2.02 0.06 3.41; H25 -1.35 0.96 3.28; H26 -1.69 -0.87 2.85; H27 -2.00 -0.20 4.48; N28 -3.36 0.48 1.41; Mo(s) -0.84 -1.25 0.05; Mo(s) -1.85 1.34 0.17; Mo(s) 1.88 -1.26 0.08; Mo(s) 0.87 1.45 0.05; Mo(s) 4.65 -1.23 0.06; Mo(s) 3.60 1.29 0.09; Mo(s) -3.60 -1.17 0.08; Mo(s) -4.62 1.42 0.06"}, "notes_on_the_results": {"doubts": ["It has a ligand that touches its Mo only by another atom than the usual N, which is 3.43 Å away."]}, "run_times": ["a search for a fragment's poses with the learned potential PET-MAD (128 atoms): 395 s on 16 vCPUs (AMD EPYC).", "relaxations with a learned potential, and not DFT (128 atoms): 30 s on one shared H100.", "rev-vdW-DF2 relaxation of a slab, 5 runs (100 to 128 atoms): 112 to 551 s each on 16 vCPUs (AMD EPYC).", "rev-vdW-DF2 single point on a slab, with a search for lower electronic states, 3 runs (100 to 128 atoms): 64 to 680 s each on 16 vCPUs (AMD EPYC).", "r²SCAN+rVV10 single point on a slab, with a search for lower electronic states, 2 runs (100 to 128 atoms): 253 to 275 s each on 16 vCPUs (AMD EPYC).", "optB88-vdW single point on a slab, with a search for lower electronic states, 2 runs (100 to 128 atoms): 78 to 112 s each on 16 vCPUs (AMD EPYC).", "RPBE single point on a slab, with a search for lower electronic states, 2 runs (100 to 128 atoms): 63 to 71 s each on 16 vCPUs (AMD EPYC).", "rev-vdW-DF2 force constants of an adsorbate by finite differences in the DFT code, 5 runs (128 atoms): 1,099 to 1,518 s each on 16 vCPUs (AMD EPYC)."]}